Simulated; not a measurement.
{"material": "amorphous SiO₂/largely crystalline HfO₂ with an oxide layer of 75% Gd and 25% In", "family": "dipole layers between amorphous silica and largely crystalline hafnia", "design": {"dopant": "Gd", "codopant": "In", "share": 25}, "added_cations_1e14_per_cm2": {"Gd": 5.44, "In": 1.81}, "method": "Learned potentials made this structure. NEP89 quenched the two films, and PET-MAD relaxed them, and then, with every mass set to 25 u, melted the middle of the stack at 5000 K, held it at 3200 K for 4.5 ps, cooled it to 1400 K in 9 ps and then to 100 K, and relaxed it. r²SCAN in VASP at 420 eV (PAW, Γ point, dipole correction) then relaxed it for up to 12 steps, towards 0.12 eV/Å. Atoms tagged 0 stayed where the potentials put them, and those tagged 2 moved as one body. A threshold shift is the vacuum step of a blank, which is the same stack with a layer of HfO₂, less this stack's. The learned potential is poor for open 4f shells, so it melted Y in place of Gd, and only the DFT relaxation tells the two apart. There Gd is trivalent, with its 4f electrons held in the core, so their levels are left out of the gap. Our DFT code has no PAW file of Eu, Gd or Yb with 4f in the core, so VASP calculated these cells. The undoped ones are our DFT code's.", "check_against_measurements": "This method missed its check: for six elements, differences between mean shifts were 0.32 V off, where 0.25 was allowed and predicting no change gives 0.44. That supports a large change's direction, and not its size. The other quantities are unchecked. Measured with Gd alone, in other stacks: about −0.35 V from a cap of unknown dose, though +0.11 V without the gate's silicon overlayer (Caraveo-Frescas et al., Applied Physics Letters, 2012). No measured shift was compared for In.", "limits": "There is no silicon channel, gate metal or fixed charge, and the layer was put at the interface by hand. The potentials have no explicit long-range electrostatics. PET-MAD's energies favour large dipoles more than r²SCAN's do, so it probably exaggerates differences between layers. The slab's free faces can set its gap. The melt's height is fixed by an assumed volume for each oxide, which the added thickness mostly repeats.", "note": "This is one small glass. Its step scatters from glass to glass by 0.6 to 1.2 V, depending on the layer, so only the mean of many is a prediction. A state's shares are of its weight inside VASP's PAW spheres, and another division would give other shares.", "zero_of_the_shifts": "The blank only adds HfO₂ to HfO₂, which should shift nothing, yet its vacuum step lies 0.26 ± 0.05 V from that of the stack with no layer, for an unknown cause. So the zero of these shifts is unsure by about that much, and those from the blank were mostly more negative than the measured ones.", "threshold_shift_of_all_cells_V": {"mean": -0.324, "standard_error": 0.075, "cells": 127, "mean_from_the_stack_with_no_layer": -0.064}, "r2SCAN": {"vacuum_step_hafnia_less_silica_eV": -0.92, "slab_gap_eV": 3.66, "highest_filled_state_shares": {"O": 0.94, "Si": 0.0, "Hf": 0.02, "Gd": 0.04, "In": 0.0}, "lowest_empty_state_shares": {"O": 0.29, "Si": 0.0, "Hf": 0.28, "Gd": 0.04, "In": 0.4}, "threshold_shift_V": -0.921, "largest_force_left_eV_per_angstrom": 0.124, "dopants": {"Gd": {"effective_coordination_number": 4.98, "oxygen_bond_angstrom": 2.255, "share_of_its_oxygens_on_Si": 0.62, "share_of_its_oxygens_on_Hf": 0.46}, "In": {"effective_coordination_number": 5.73, "oxygen_bond_angstrom": 2.196, "share_of_its_oxygens_on_Si": 0.0, "share_of_its_oxygens_on_Hf": 1.0}}, "Si_O_Si_bridges": 41, "oxygens_on_one_Si": 14, "O_O_bonds": 0}, "structure_from_the_learned_potentials": {"cell_angstrom": [10.5, 10.5, 29.0], "elements": "O Si O Si O O Si Si O Si O Si O O O O Si O O O O Si Si O O O Si O O O O O Si O O O O Si O O O O Si O O Si Si Si O O O Si O O Si O O O O O O Si Si O O O O O Si Si Si Si O Hf O O Hf O O O Hf Hf O O O Hf O Hf O Hf O O Hf O O O O Hf O O O O O Hf Hf O O Hf Hf O O Hf Hf O Hf O O Hf O O O O O O O O Hf O Hf O Hf O O O O O O Hf O O O Hf Hf Hf Gd In O O In O Gd O Gd O O Gd O O Gd O O O Gd O", "tags": "00111000011111000101011110011001010101110110101111110011011000000000001111222222211212111121222212111111212122222222212111122221112212121111211111111111111111111111", "positions_angstrom": [[10.264, 2.8, 5.359], [2.263, 7.018, 6.904], [3.622, 7.998, 10.748], [8.065, 2.1, 10.863], [2.652, 7.873, 16.109], [3.798, 2.827, 8.148], [10.419, 5.594, 7.399], [8.931, 3.667, 5.868], [3.517, 6.931, 5.9], [4.373, 9.088, 11.712], [4.532, 1.068, 9.848], [4.155, 2.615, 9.714], [5.72, 5.226, 12.278], [5.687, 9.504, 10.815], [2.628, 7.058, 8.484], [5.298, 7.05, 7.724], [6.586, 6.3, 8.316], [8.689, 1.391, 12.2], [7.691, 7.498, 8.382], [9.373, 6.855, 10.618], [1.378, 5.684, 6.72], [10.327, 0.968, 12.387], [3.886, 1.523, 12.278], [9.271, 2.416, 9.843], [0.295, 0.278, 10.985], [4.754, 1.205, 6.207], [3.985, 2.627, 6.544], [7.119, 1.106, 10.042], [0.025, 0.063, 13.738], [5.816, 10.239, 8.178], [1.142, 0.468, 5.989], [3.45, 10.448, 12.061], [9.658, 3.0, 8.429], [5.449, 1.614, 12.572], [2.437, 2.69, 5.996], [3.168, 5.627, 13.95], [10.167, 6.987, 8.176], [0.125, 6.516, 11.639], [5.269, 3.692, 10.04], [0.912, 4.153, 14.552], [7.506, 3.908, 5.082], [1.146, 8.431, 10.327], [5.86, 0.168, 9.724], [3.308, 9.922, 7.299], [1.822, 1.205, 15.525], [5.055, 7.336, 6.137], [0.313, 9.693, 9.802], [9.081, 7.612, 9.209], [6.619, 5.758, 9.841], [7.5, 3.558, 11.326], [9.302, 9.201, 9.463], [6.267, 4.605, 10.936], [1.452, 8.335, 6.395], [1.031, 9.946, 8.396], [2.324, 7.376, 10.05], [3.21, 2.619, 11.109], [5.306, 8.948, 5.913], [1.64, 6.107, 10.866], [0.421, 7.586, 12.784], [5.923, 6.235, 5.272], [10.247, 4.506, 8.581], [1.723, 9.815, 6.974], [6.281, 4.722, 5.843], [6.855, 5.044, 7.332], [4.933, 3.802, 5.915], [8.547, 2.899, 7.251], [9.44, 5.187, 6.178], [0.447, 2.175, 7.844], [0.943, 2.064, 6.274], [4.836, 10.209, 6.872], [6.788, 8.385, 15.623], [3.159, 2.025, 15.226], [8.588, 4.599, 15.552], [7.653, 9.192, 18.626], [0.565, 6.288, 23.855], [0.559, 8.729, 23.917], [9.314, 2.342, 23.494], [2.31, 6.337, 21.896], [4.06, 6.286, 23.853], [2.311, 1.089, 21.912], [2.31, 7.583, 23.485], [0.244, 3.867, 18.488], [8.906, 2.991, 19.026], [9.311, 9.062, 22.103], [0.486, 2.407, 12.599], [5.813, 2.341, 23.494], [4.019, 10.355, 20.357], [5.012, 3.063, 17.248], [4.191, 7.152, 18.828], [2.392, 6.115, 19.645], [5.808, 6.341, 21.896], [5.274, 7.985, 16.067], [0.564, 4.924, 22.378], [2.311, 3.807, 22.097], [7.562, 8.73, 23.918], [0.562, 3.486, 23.913], [6.556, 1.943, 18.051], [9.311, 7.585, 23.487], [9.511, 8.211, 19.118], [7.669, 0.062, 20.22], [10.39, 2.673, 16.91], [7.541, 5.094, 20.287], [4.029, 5.06, 20.31], [9.034, 6.385, 19.808], [4.061, 10.176, 22.394], [2.465, 10.184, 18.126], [9.314, 6.337, 21.9], [10.393, 0.953, 15.734], [7.563, 10.177, 22.397], [5.813, 3.812, 22.099], [7.563, 1.044, 23.871], [2.312, 2.339, 23.495], [0.561, 10.176, 22.395], [9.315, 3.807, 22.095], [7.565, 4.924, 22.376], [0.565, 1.042, 23.871], [4.06, 8.728, 23.915], [9.46, 1.273, 19.804], [4.063, 1.042, 23.87], [3.956, 2.14, 18.874], [5.667, 4.778, 18.003], [4.494, 1.241, 15.686], [7.893, 8.183, 16.863], [5.813, 9.066, 22.107], [7.565, 3.486, 23.909], [5.812, 1.093, 21.912], [5.811, 7.584, 23.485], [1.943, 4.944, 18.056], [0.569, 9.274, 18.323], [9.281, 0.171, 18.13], [4.061, 4.923, 22.378], [2.31, 9.062, 22.104], [0.19, 9.555, 16.325], [9.312, 1.088, 21.914], [7.165, 7.444, 19.491], [7.56, 6.289, 23.849], [0.875, 2.351, 19.631], [2.516, 1.006, 19.685], [0.44, 5.288, 20.192], [3.306, 3.446, 16.042], [4.061, 3.485, 23.911], [8.874, 6.407, 16.148], [3.898, 8.611, 17.504], [5.738, 5.914, 19.6], [1.111, 8.547, 14.554], [8.108, 2.984, 16.917], [6.984, 9.818, 15.006], [0.599, 10.375, 20.14], [5.678, 0.901, 19.614], [4.753, 8.374, 13.072], [9.483, 3.726, 13.745], [0.14, 6.804, 15.533], [6.441, 1.297, 14.508], [9.377, 5.544, 17.986], [6.337, 3.146, 15.738], [2.053, 5.468, 15.802], [1.664, 7.744, 18.871], [3.147, 2.276, 13.569], [5.149, 6.488, 13.897], [8.689, 1.84, 15.05], [5.729, 9.636, 18.221], [10.329, 5.049, 12.237], [1.979, 4.204, 12.674], [7.304, 7.042, 14.797]]}, "structure_after_r2SCAN": {"cell_angstrom": [10.5, 10.5, 29.0], "elements": "O Si O Si O O Si Si O Si O Si O O O O Si O O O O Si Si O O O Si O O O O O Si O O O O Si O O O O Si O O Si Si Si O O O Si O O Si O O O O O O Si Si O O O O O Si Si Si Si O Hf O O Hf O O O Hf Hf O O O Hf O Hf O Hf O O Hf O O O O Hf O O O O O Hf Hf O O Hf Hf O O Hf Hf O Hf O O Hf O O O O O O O O Hf O Hf O Hf O O O O O O Hf O O O Hf Hf Hf Gd In O O In O Gd O Gd O O Gd O O Gd O O O Gd O", "tags": "00111000011111000101011110011001010101110110101111110011011000000000001111222222211212111121222212111111212122222222212111122221112212121111211111111111111111111111", "positions_angstrom": [[10.264, 2.8, 5.359], [2.263, 7.018, 6.904], [3.594, 7.796, 10.799], [7.991, 2.062, 10.804], [2.564, 7.749, 15.92], [3.798, 2.827, 8.148], [10.419, 5.594, 7.399], [8.931, 3.667, 5.868], [3.517, 6.931, 5.9], [4.286, 8.982, 11.687], [4.463, 1.035, 9.814], [4.061, 2.577, 9.718], [5.735, 5.226, 12.284], [5.584, 9.436, 10.784], [2.628, 7.058, 8.484], [5.298, 7.05, 7.724], [6.586, 6.3, 8.316], [8.555, 1.321, 12.139], [7.691, 7.498, 8.382], [9.285, 6.833, 10.58], [1.378, 5.684, 6.72], [10.163, 0.858, 12.375], [3.671, 1.379, 12.187], [9.224, 2.393, 9.82], [0.239, 0.232, 10.989], [4.754, 1.205, 6.207], [3.985, 2.627, 6.544], [7.046, 1.065, 10.009], [-0.26, -0.081, 13.698], [5.816, 10.239, 8.178], [1.142, 0.468, 5.989], [3.281, 10.299, 11.931], [9.658, 3.0, 8.429], [5.234, 1.518, 12.454], [2.437, 2.69, 5.996], [3.029, 5.423, 13.834], [10.167, 6.987, 8.176], [0.016, 6.382, 11.557], [5.093, 3.703, 10.132], [0.665, 4.101, 14.434], [7.506, 3.908, 5.082], [1.165, 8.423, 10.325], [5.784, 0.128, 9.728], [3.308, 9.922, 7.299], [1.496, 0.967, 15.433], [5.055, 7.336, 6.137], [0.317, 9.67, 9.796], [9.073, 7.617, 9.189], [6.567, 5.713, 9.816], [7.408, 3.505, 11.274], [9.307, 9.195, 9.444], [6.193, 4.586, 10.926], [1.452, 8.335, 6.395], [1.031, 9.946, 8.396], [2.272, 7.298, 10.046], [3.019, 2.492, 11.032], [5.306, 8.948, 5.913], [1.516, 6.015, 10.755], [0.368, 7.414, 12.71], [5.923, 6.235, 5.272], [10.247, 4.506, 8.581], [1.723, 9.815, 6.974], [6.281, 4.722, 5.843], [6.855, 5.044, 7.332], [4.933, 3.802, 5.915], [8.547, 2.899, 7.251], [9.44, 5.187, 6.178], [0.447, 2.175, 7.844], [0.943, 2.064, 6.274], [4.836, 10.209, 6.872], [6.679, 8.273, 15.492], [2.846, 1.774, 15.145], [8.325, 4.506, 15.427], [7.408, 9.052, 18.468], [0.278, 6.132, 23.634], [0.273, 8.574, 23.696], [9.028, 2.186, 23.273], [2.024, 6.181, 21.675], [3.774, 6.131, 23.632], [2.025, 0.934, 21.691], [2.024, 7.427, 23.264], [-0.019, 3.725, 18.311], [8.635, 2.864, 18.852], [9.024, 8.906, 21.882], [0.328, 2.279, 12.615], [5.527, 2.186, 23.273], [3.746, 10.199, 20.156], [4.687, 2.962, 17.113], [3.88, 7.054, 18.675], [2.11, 5.946, 19.462], [5.522, 6.185, 21.674], [5.18, 7.845, 15.968], [0.277, 4.768, 22.157], [2.025, 3.652, 21.876], [7.276, 8.574, 23.697], [0.276, 3.33, 23.692], [6.246, 1.854, 17.88], [9.025, 7.43, 23.266], [9.215, 8.118, 19.041], [7.415, -0.069, 20.011], [10.166, 2.558, 16.75], [7.246, 4.968, 20.073], [3.762, 4.918, 20.109], [8.748, 6.251, 19.616], [3.775, 10.02, 22.173], [2.208, 9.96, 17.994], [9.028, 6.182, 21.678], [10.038, 0.773, 15.724], [7.276, 10.022, 22.176], [5.527, 3.656, 21.878], [7.277, 0.888, 23.65], [2.026, 2.184, 23.274], [0.275, 10.02, 22.174], [9.029, 3.652, 21.874], [7.279, 4.768, 22.155], [0.279, 0.887, 23.65], [3.773, 8.572, 23.694], [9.212, 1.147, 19.602], [3.777, 0.886, 23.649], [3.64, 2.002, 18.701], [5.338, 4.696, 17.807], [4.187, 0.989, 15.611], [7.763, 8.047, 16.742], [5.526, 8.91, 21.886], [7.279, 3.331, 23.688], [5.526, 0.938, 21.691], [5.525, 7.428, 23.264], [1.709, 4.728, 17.929], [0.31, 9.076, 18.187], [9.045, 0.094, 17.891], [3.775, 4.768, 22.157], [2.024, 8.906, 21.882], [-0.059, 9.352, 16.231], [9.026, 0.933, 21.692], [6.882, 7.306, 19.275], [7.274, 6.133, 23.628], [0.589, 2.176, 19.428], [2.232, 0.842, 19.498], [0.158, 5.116, 20.014], [2.985, 3.208, 15.932], [3.775, 3.329, 23.69], [8.717, 6.303, 15.988], [3.738, 8.511, 17.333], [5.446, 5.808, 19.416], [0.989, 8.49, 14.457], [7.794, 2.923, 16.778], [6.88, 9.722, 14.931], [0.321, 10.221, 19.954], [5.401, 0.778, 19.429], [4.652, 8.353, 13.089], [9.237, 3.615, 13.616], [-0.017, 6.703, 15.425], [6.157, 1.166, 14.425], [9.157, 5.429, 17.822], [5.98, 3.065, 15.598], [1.861, 5.353, 15.687], [1.27, 7.459, 18.601], [2.9, 2.039, 13.494], [4.97, 6.394, 13.897], [8.396, 1.714, 14.992], [5.494, 9.521, 18.045], [10.171, 4.9, 12.067], [1.797, 4.063, 12.561], [7.209, 6.968, 14.636]]}, "run_times": ["melt and quench of 2 cells with the learned potential PET-MAD, 64 runs (164 atoms): 2,525 to 8,018 s each on 4 vCPUs (AMD EPYC, Intel Xeon).", "r²SCAN relaxation in VASP, 128 runs (164 atoms): 1,011 to 12,956 s each on 16 vCPUs (AMD EPYC, Intel Xeon).", "HSE06 single point in VASP, 4 runs (164 atoms): 1,352 to 2,880 s each on 16 vCPUs (AMD EPYC)."]}